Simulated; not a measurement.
{"reaction": "GeEt4 → GeHEt3 + C2H4", "what": "β-Hydride elimination from Et in tetraethylgermane, in the gas", "ligands": {"Et": "ethyl"}, "about": "Each species is calculated as one uncharged molecule in vacuum, in its lowest form found, whatever its form in a real solid, liquid or vapour. Molecules are chosen to fill series, and some have never been made.", "series": ["β-Hydride elimination from Et in MEt4, in the gas", "β-Hydride elimination from X in GeX4, in the gas", "β-Hydride elimination from Et in GeEtZ3, in the gas"], "method": {"program": "The DFT code, in Gaussian basis sets, with all electrons and scalar relativity (X2C).", "structures": "Shapes, conformers and spins were searched with the learned potential OrbMol-v2. The lowest few of each spin were then relaxed in PBE0-D3(BJ), which also gave the harmonic vibrations. That used x2c-TZVPPall on C and H, and the energies' basis on other atoms.", "energies": "Single points on those structures, each with a search for lower electronic states, in x2c-TZVPPall (quadruple zeta from K on) with added diffuse functions, and with no counterpoise correction. Open shells are unrestricted, and so is a singlet where that lowers it. Each species has the spin that is lowest in ωB97M-V, which is the main method. ωB97M(2) is a double hybrid.", "CCSD(T)": "On restricted Hartree–Fock orbitals, in x2c-TZVPPall, plus MP2's change on going to x2c-QZVPPall with added diffuse functions. Hf to Hg instead have cc-pwCVTZ-PP and cc-pwCVQZ-PP, with core potentials. The valence is correlated, with any shells just under it, and the rest is frozen. It isn't extrapolated to a complete basis.", "thermal_terms": "An ideal gas at 1 bar, of rigid rotors with PBE0-D3(BJ)'s unscaled harmonic vibrations. The entropy of modes under about 100 cm⁻¹ is damped by Grimme's formula. Only one conformer counts, so entropies and free energies of floppy molecules are rough. All the methods share these terms, and the spin–orbit shift.", "charges_and_bond_orders": "Intrinsic charges and spin populations come from the DFT code's own form of intrinsic atomic orbitals, and bond orders are Wiberg–Mayer indices in similar orbitals.", "spin_orbit_coupling": "Only degenerate radicals' first-order lowering is counted, from their PBE0 orbitals, or for a free atom from the DFT code's built-in PBE atom."}, "check_against_measurements": "This kind of step is unchecked, as the check had no such case. On 16 measured enthalpies of reductive elimination (of H2, CH4, SiH4 or a halogen, mostly from groups 13 and 14), ωB97M-V is off by a mean of 11 kJ/mol (3.7%), and passes the marks that were set beforehand.", "check_of_the_search": "Of 139 random reactions that were searched again, with 2.5 times the effort and other random starts, 0 of 263 species and 2 of 32 saddles came out over 4 kJ/mol lower. The largest fall in a barrier was 41 kJ/mol (13%). The reaction enthalpies moved by a mean of 0.1 kJ/mol (0.04%). That leaves out 1 whose repeat hadn't ended.", "products_less_reactants": {"enthalpy_at_298_K_kJ_per_mol": {"ωB97M-V": 117.1, "PBE0-D3(BJ)": 129.5, "r²SCAN-D4": 119.9, "ωB97M(2)": 118.7, "CCSD(T)": 115.2}, "agreement": "The 5 values agree on its sign. They span 14 kJ/mol, or 12% of ωB97M-V's.", "its_parts_kJ_per_mol": {"ωB97M-V electronic energy": 132.4, "spin–orbit shift": 0.0, "PBE0-D3(BJ) zero-point energy": -16.8, "heating to 298 K": 1.5}, "PBE0-D3(BJ)_entropy_at_298_K_J_per_mol_K": 166, "ωB97M-V_Gibbs_energy_at_1_bar_kJ_per_mol": {"298 K": 68, "500 K": 33, "700 K": -2}, "D3(BJ)_dispersion's_part_of_PBE0's_value_kJ_per_mol": 14.3}, "barrier": {"path": "One step, in the reactant's spin, in which a hydrogen moves from the ligand's β carbon to the centre, through a four-membered ring. No other mechanism was searched, and one may be faster.", "search": "It's the lowest found in 40 tries with the learned potential OrbMol-v2, refined in PBE0-D3(BJ). It was followed downhill to both sides in PBE0-D3(BJ) too.", "check_against_measurements": "This reaction counts as unchecked, as the check had too few cases like it. A check on 9 measured activation energies (of β-hydride elimination from alkyls of B, Al and Ga, and of the decay of SiH4, Si2H6 and GeH4) missed its marks, as only 5 gave a saddle in PBE0. With ωB97M-V added for such saddles, 9 of the same cases give one, and ωB97M-V is off by a mean of 10 kJ/mol (6.3%), and most on Si2H6, whose saddle lies under its products. Its changes between like molecules are 83% off, and too few are clear for a verdict.", "from_the_separate_reactants_to_the_saddle_without_tunnelling": {"enthalpy_at_298_K_kJ_per_mol": {"ωB97M-V": 372.0, "PBE0-D3(BJ)": 363.1, "r²SCAN-D4": 354.7, "ωB97M(2)": 379.0, "CCSD(T)": 380.7}, "agreement": "The 5 values agree on its sign. They span 26 kJ/mol, or 7% of ωB97M-V's.", "its_parts_kJ_per_mol": {"ωB97M-V electronic energy": 390.4, "spin–orbit shift": 0.0, "PBE0-D3(BJ) zero-point energy": -17.3, "heating to 298 K": -1.1}, "PBE0-D3(BJ)_entropy_at_298_K_J_per_mol_K": 6, "ωB97M-V_Gibbs_energy_at_1_bar_kJ_per_mol": {"298 K": 370, "500 K": 367, "700 K": 364}, "D3(BJ)_dispersion's_part_of_PBE0's_value_kJ_per_mol": -1.7}, "saddle_in_PBE0-D3(BJ)": {"imaginary_wavenumber_cm⁻¹": 1006, "breaking": [{"bond": "C–H", "length_Å": 1.354, "order": 0.48}, {"bond": "Ge–C", "length_Å": 2.452, "order": 0.24}], "forming": [{"bond": "Ge–H", "length_Å": 1.732, "order": 0.34}], "moving_hydrogen's_intrinsic_charge_e": -0.02, "centre's_intrinsic_charge_e": 1.06, "atoms_Å": "Ge 0.000 0.000 0.000; C 0.513 0.501 2.832; C 1.021 -0.304 1.645; H -0.512 0.242 3.099; H 0.535 1.575 2.632; H 1.136 0.326 3.713; H 0.991 -1.377 1.849; H 2.056 -0.061 1.410; C -2.575 -0.814 1.257; C -1.897 0.367 0.588; H -2.058 -1.116 2.172; H -3.613 -0.603 1.526; H -2.584 -1.685 0.595; H -2.447 0.676 -0.305; H -1.864 1.238 1.254; C 1.714 2.108 -1.041; C 0.385 1.417 -1.292; H 2.530 1.383 -1.050; H 1.922 2.862 -1.803; H 1.729 2.614 -0.072; H -0.450 2.122 -1.234; H 0.359 0.963 -2.284; C 0.474 -2.022 -1.250; C 1.721 -1.331 -1.132; H -0.627 -1.454 -0.703; H 0.002 -2.084 -2.230; H 0.334 -2.943 -0.684; H 2.453 -1.737 -0.447; H 2.113 -0.857 -2.021"}}, "rates": {"method": "Transition-state theory for this one path, with no tunnelling or recrossing. It's capped where the step or its reverse would outrun the collisions of hard spheres 5 Å across. It's the forward rate alone, in the high-pressure limit, so a small molecule at a reactor's pressure can be far slower, and a surface far faster. The rates aren't checked against measurements, and an error of 10 kJ/mol changes one 8-fold at 300 °C. The methods share their entropies, whose error can be tenfold too, and isn't in the spread.", "200 °C": {"log10_of_the_rate_per_s": {"ωB97M-V": -27.6, "PBE0-D3(BJ)": -26.6, "r²SCAN-D4": -25.7, "ωB97M(2)": -28.4, "CCSD(T)": -28.6}, "spread_across_methods_in_powers_of_ten": 2.9, "in_ωB97M-V": {"set_by": "the saddle", "ΔH_kJ_per_mol": 373, "log10_of_the_prefactor_of_exp(−ΔH/RT)_per_s": 13.5}}, "300 °C": {"log10_of_the_rate_per_s": {"ωB97M-V": -20.3, "PBE0-D3(BJ)": -19.5, "r²SCAN-D4": -18.7, "ωB97M(2)": -20.9, "CCSD(T)": -21.1}, "spread_across_methods_in_powers_of_ten": 2.4, "in_ωB97M-V": {"set_by": "the saddle", "ΔH_kJ_per_mol": 373, "log10_of_the_prefactor_of_exp(−ΔH/RT)_per_s": 13.7}}, "400 °C": {"log10_of_the_rate_per_s": {"ωB97M-V": -15.1, "PBE0-D3(BJ)": -14.4, "r²SCAN-D4": -13.8, "ωB97M(2)": -15.6, "CCSD(T)": -15.8}, "spread_across_methods_in_powers_of_ten": 2.0, "in_ωB97M-V": {"set_by": "the saddle", "ΔH_kJ_per_mol": 373, "log10_of_the_prefactor_of_exp(−ΔH/RT)_per_s": 13.8}}}, "species": [{"species": "GeEt4", "name": "tetraethylgermane", "formula": "C8H20Ge", "spin": "singlet", "starts_relaxed": {"by the learned potential": 36, "by DFT, until clearly higher": 3}, "in_PBE0-D3(BJ)": {"bonds_to_the_centre": [{"ligand": "Et", "count": 4, "distances_Å": {"Ge–C": 1.962}, "bond_order": 0.89, "relaxed_force_constant_N_per_m": 245, "ligand's_intrinsic_charge_e": -0.24}], "angles_degrees": {"C–Ge–C": [109, 110]}, "centre's_charge_e": {"intrinsic": 0.96, "Bader": 1.56}, "dipole_moment_D": 0.0, "highest_filled_level_eV": -7.4, "orbital_gap_eV": 7.16, "zero_point_energy_kJ_per_mol": 687.2, "entropy_at_298_K_J_per_mol_K": 489, "strongest_harmonic_infrared_bands_[cm⁻¹,km/mol]": [[703, 79], [1043, 58], [3035, 162], [3100, 143], [3113, 150]], "atoms_Å": "Ge 0.000 0.000 0.000; C 0.720 1.466 2.426; C 1.094 0.235 1.613; H -0.319 1.422 2.764; H 0.830 2.382 1.840; H 1.346 1.573 3.316; H 0.997 -0.670 2.218; H 2.141 0.281 1.302; C -2.199 -1.239 1.477; C -1.894 -0.111 0.501; H -1.641 -1.123 2.410; H -3.260 -1.278 1.737; H -1.931 -2.213 1.061; H -2.478 -0.228 -0.416; H -2.185 0.854 0.925; C 1.685 1.682 -1.697; C 0.254 1.528 -1.205; H 2.016 0.797 -2.248; H 1.798 2.540 -2.365; H 2.382 1.823 -0.867; H -0.071 2.429 -0.677; H -0.433 1.407 -2.047; C -0.207 -1.910 -2.205; C 0.546 -1.652 -0.908; H -1.284 -1.992 -2.034; H -0.057 -1.101 -2.923; H 0.115 -2.836 -2.687; H 0.406 -2.481 -0.209; H 1.622 -1.591 -1.094"}}, {"species": "GeHEt3", "name": "triethylgermane", "formula": "C6H16Ge", "spin": "singlet", "starts_relaxed": {"by the learned potential": 32, "by DFT, until clearly higher": 3}, "in_PBE0-D3(BJ)": {"bonds_to_the_centre": [{"ligand": "H", "count": 1, "distances_Å": {"Ge–H": 1.543}, "bond_order": 0.93, "relaxed_force_constant_N_per_m": 250, "ligand's_intrinsic_charge_e": -0.12}, {"ligand": "Et", "count": 3, "distances_Å": {"Ge–C": 1.959}, "bond_order": 0.91, "relaxed_force_constant_N_per_m": 248, "ligand's_intrinsic_charge_e": -0.23}], "angles_degrees": {"C–Ge–C": [110, 111], "C–Ge–H": [109]}, "centre's_charge_e": {"intrinsic": 0.8, "Bader": 1.51}, "dipole_moment_D": 0.58, "highest_filled_level_eV": -7.57, "orbital_gap_eV": 7.39, "zero_point_energy_kJ_per_mol": 536.3, "entropy_at_298_K_J_per_mol_K": 436, "strongest_harmonic_infrared_bands_[cm⁻¹,km/mol]": [[752, 114], [2076, 176], [3037, 112], [3103, 103], [3116, 106]], "atoms_Å": "Ge 0.000 0.000 0.000; H -1.220 0.302 -0.894; C -1.170 1.086 2.441; C -0.600 -0.197 1.854; H -1.508 0.947 3.471; H -0.427 1.887 2.449; H -2.025 1.445 1.862; H 0.252 -0.545 2.444; H -1.342 -0.999 1.884; C 1.465 -1.517 -2.015; C 0.859 -1.647 -0.624; H 1.927 -2.450 -2.346; H 0.710 -1.245 -2.756; H 2.238 -0.745 -2.043; H 1.627 -1.919 0.106; H 0.114 -2.445 -0.600; C 2.505 1.281 0.729; C 1.264 1.492 -0.127; H 3.046 0.378 0.436; H 2.248 1.174 1.786; H 3.203 2.118 0.648; H 0.742 2.407 0.164; H 1.535 1.617 -1.179"}}, {"species": "C2H4", "name": "ethylene", "formula": "C2H4", "smiles": "C=C", "spin": "singlet"}], "run_times": ["search over shapes, conformers and spins, with the learned potential OrbMol-v2, 3 runs (6 to 29 atoms): 14 to 285 s each on 4 vCPUs (AMD EPYC).", "PBE0-D3(BJ) relaxations and vibrations, in the DFT code (29 atoms): 250 s on 16 vCPUs (AMD EPYC).", "single points in four functionals, with PBE0's charges and bond orders, in the DFT code, 2 runs (29 atoms): 94 to 105 s each on 16 vCPUs (AMD EPYC).", "PBE0-D3(BJ) relaxations and vibrations, in the DFT code (23 atoms): 277 s on 8 vCPUs (AMD EPYC).", "single points in four functionals, with PBE0's charges and bond orders, in the DFT code (23 atoms): 117 s on 8 vCPUs (AMD EPYC).", "PBE0-D3(BJ) relaxations and vibrations, in the DFT code (6 atoms): 10 s on 4 vCPUs (AMD EPYC).", "single points in four functionals, with PBE0's charges and bond orders, in the DFT code (6 atoms): 17 s on 4 vCPUs (AMD EPYC).", "CCSD(T) in a triple-zeta basis, and MP2 in a quadruple-zeta one, in the DFT code (29 atoms): 32 s on one H100.", "CCSD(T) in a triple-zeta basis, and MP2 in a quadruple-zeta one, in the DFT code (23 atoms): 275 s on 32 vCPUs (AMD EPYC).", "CCSD(T) in a triple-zeta basis, and MP2 in a quadruple-zeta one, in the DFT code (6 atoms): 5 s on 4 vCPUs (AMD EPYC).", "search for the saddle point, with the learned potential OrbMol-v2 (29 atoms): 1,545 s on 4 vCPUs (AMD EPYC).", "PBE0-D3(BJ) saddle search and vibrations, in the DFT code (29 atoms): 469 s on 16 vCPUs (AMD EPYC).", "CCSD(T) in a triple-zeta basis, and MP2 in a quadruple-zeta one, in the DFT code (29 atoms): 36 s on one H200."]}